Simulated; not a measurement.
{"formula": "NaY(IO3)4", "space_group": "Cc", "property": "relaxed structure and formation energy", "method": {"name": "r²SCAN+rVV10", "program": "our DFT code", "known_error": "On layered crystals in our tests, it missed measured formation enthalpies by 0.08 eV per atom and volumes by 1.9% on average. Its competing phases and elements may have used any of our builds. Put on one zero, their energies agreed within 0.13 meV per atom in nine of ten, but about one magnetic run in fifty ended in another state."}, "notes": ["A learned potential took the relaxation's first steps, and DFT finished it. No distortion of lower symmetry was looked for, except any that an order of spins or orbitals brings, so the crystal may be unstable against one.", "The values with spin–orbit coupling rest on a further run, with no atom moved. All the others leave it out. In our tests on six compounds, our DFT code and VASP differed by 0.01 eV per atom on average in the coupling's effect on the formation energy.", "The hull is built from a list of measured and predicted phases of these elements, in the same method. Most of those were relaxed by a learned potential and then loosely by DFT, which in a few left the potential's cell as it was.", "In our tests the cohesive energies of 22 transition metals missed by 0.4 eV per atom on average, and a compound carries its elements' errors in proportion.", "A label such as Na1 counts that element's sites, in the structure's order.", "Our list of phases has no other structure of this formula, so none was compared.", "The gap in r²SCAN+rVV10 is typically 20 to 30% too narrow, by our tests."], "structure": {"cell": {"a": 31.014, "b": 5.516, "c": 12.486, "beta": 91.02}, "sites": [["Na", "4a", 0.0004, 0.231, -0.0031], ["Na", "4a", 0.0747, 0.2767, 0.4049], ["Y", "4a", 0.1635, 0.1905, 0.7986], ["Y", "4a", 0.46, 0.2882, 0.7945], ["I", "4a", 0.0445, 0.2538, 0.752], ["I", "4a", 0.1019, 0.1994, 0.0916], ["I", "4a", 0.1828, 0.2967, 0.5063], ["I", "4a", 0.242, 0.2601, 0.2014], ["I", "4a", 0.2807, 0.1792, 0.9304], ["I", "4a", 0.3436, 0.3093, 0.6593], ["I", "4a", 0.3823, 0.2465, 0.3856], ["I", "4a", 0.439, 0.1941, 0.0884], ["O", "4a", 0.0148, 0.4971, 0.8158], ["O", "4a", 0.0228, 0.0138, 0.8377], ["O", "4a", 0.0638, 0.4481, 0.0955], ["O", "4a", 0.0627, 0.0192, 0.5462], ["O", "4a", 0.0936, 0.3273, 0.83], ["O", "4a", 0.1056, 0.1048, 0.2325], ["O", "4a", 0.1463, 0.0906, 0.4331], ["O", "4a", 0.1507, 0.3327, 0.6264], ["O", "4a", 0.1616, 0.4291, 0.9476], ["O", "4a", 0.1963, 0.0579, 0.1715], ["O", "4a", 0.2146, 0.469, 0.2897], ["O", "4a", 0.2303, 0.0541, 0.8748], ["O", "4a", 0.2386, 0.4355, 0.0778], ["O", "4a", 0.2835, 0.0038, 0.5506], ["O", "4a", 0.3056, 0.4714, 0.7419], ["O", "4a", 0.3164, 0.0057, 0.8455], ["O", "4a", 0.3424, 0.5002, 0.5414], ["O", "4a", 0.3848, 0.054, 0.5044], ["O", "4a", 0.3926, 0.4381, 0.7219], ["O", "4a", 0.4076, 0.0387, 0.2921], ["O", "4a", 0.4305, 0.4279, 0.417], ["O", "4a", 0.461, 0.0914, 0.6358], ["O", "4a", 0.4708, 0.1717, 0.9691], ["O", "4a", 0.4749, 0.4021, 0.1635]], "relaxed_in": "r²SCAN+rVV10", "before_relaxation": {"source": "a measured one from the Crystallography Open Database", "space_group": "Cc", "cell": {"a": 31.235, "b": 5.568, "c": 12.545, "beta": 91.12}, "sites": [["Na", "4a", 0, 0.2214, 0], ["Na", "4a", 0.0758, 0.2761, 0.4074], ["Y", "4a", 0.165, 0.1919, 0.7994], ["Y", "4a", 0.4599, 0.2864, 0.7933], ["I", "4a", 0.044, 0.2571, 0.7541], ["I", "4a", 0.1024, 0.1994, 0.0941], ["I", "4a", 0.1826, 0.2957, 0.5048], ["I", "4a", 0.2415, 0.2633, 0.2014], ["I", "4a", 0.2809, 0.1747, 0.9306], ["I", "4a", 0.3439, 0.3148, 0.6573], ["I", "4a", 0.3832, 0.2431, 0.3844], ["I", "4a", 0.4397, 0.1977, 0.0879], ["O", "4a", 0.0141, 0.499, 0.8187], ["O", "4a", 0.0221, 0.014, 0.8355], ["O", "4a", 0.0633, 0.443, 0.0992], ["O", "4a", 0.0636, 0.021, 0.5516], ["O", "4a", 0.0927, 0.325, 0.8281], ["O", "4a", 0.1063, 0.104, 0.2338], ["O", "4a", 0.1472, 0.085, 0.4345], ["O", "4a", 0.1511, 0.328, 0.6262], ["O", "4a", 0.1595, 0.436, 0.9441], ["O", "4a", 0.1964, 0.057, 0.1759], ["O", "4a", 0.2143, 0.472, 0.291], ["O", "4a", 0.2299, 0.059, 0.8759], ["O", "4a", 0.2373, 0.431, 0.078], ["O", "4a", 0.2839, 0.001, 0.5513], ["O", "4a", 0.3067, 0.471, 0.742], ["O", "4a", 0.3157, 0.006, 0.8454], ["O", "4a", 0.3431, 0.499, 0.5405], ["O", "4a", 0.3861, 0.058, 0.5047], ["O", "4a", 0.393, 0.434, 0.719], ["O", "4a", 0.4073, 0.039, 0.2918], ["O", "4a", 0.4296, 0.427, 0.4124], ["O", "4a", 0.4629, 0.082, 0.6366], ["O", "4a", 0.4705, 0.184, 0.9686], ["O", "4a", 0.4737, 0.406, 0.161]]}}, "values": {"formation_energy_eV_per_atom": -1.099, "energy_above_hull_meV_per_atom": 0, "cohesive_energy_eV_per_atom": 3.63, "band_gap_eV": 3.66, "gap_is_direct": false, "least_direct_gap_eV": 3.7, "density_g_per_cm3": 5.05, "volume_Å3_per_atom": 14.83, "magnetic_order": "none", "formation_energy_with_spin_orbit_eV_per_atom": -1.085, "band_gap_with_spin_orbit_eV": 3.62, "least_direct_gap_with_spin_orbit_eV": 3.67, "dimensions_of_bonding": 2, "is_polar": true, "nearest_neighbours_Å": {"I–O": 1.8, "Y–O": 2.26, "Na–O": 2.3}, "neighbours": {"Na1": "8 O at 2.35 to 2.88 Å [1 more O at 3.24 Å]", "Na2": "7 O at 2.30 to 2.85 Å [1 more O at 3.18 Å]", "Y1 and Y2": "8 O at 2.26 to 2.55 Å", "I1, I2, I4, I5, I6 and I7": "3 O at 1.80 to 1.84 Å [IO₃ trigonal pyramid]", "I3 and I8": "4 O (3 at 1.80 to 1.84 and 1 at 2.40 to 2.43 Å) [IO₃ trigonal pyramid]", "O1": "1 I at 1.82 Å, 1 Y at 2.35 Å and 2 Na at 2.48 and 2.74 Å", "O2": "1 I at 1.84 Å, 1 Y at 2.37 Å and 2 Na at 2.41 and 2.43 Å", "O3": "1 I at 1.81 Å and 2 Na at 2.59 and 2.85 Å", "O4": "1 I at 1.80 Å and 2 Na at 2.30 and 2.44 Å", "O5, O6, O7, O21 and O23": "1 I at 1.81 to 1.84 Å, 1 Y at 2.29 to 2.55 Å and 1 Na at 2.45 to 2.62 Å", "O8, O9, O10, O11, O12, O19 and O20": "1 I at 1.80 to 1.84 Å and 1 Y at 2.28 to 2.46 Å", "O13 and O18": "2 I (1 at 1.82 and 1 at 2.40 to 2.43 Å) (132 to 135° apart)", "O14, O15, O16 and O17": "1 I at 1.81 to 1.82 Å", "O22": "1 I at 1.81 Å, 1 Y at 2.26 Å and 1 Na at 2.35 Å", "O24": "1 I at 1.84 Å, 1 Y at 2.42 Å and 1 Na at 2.88 Å"}, "shortest_distances_of_other_pairs_Å": {"Na–Y": 3.72, "Na–Na": 3.75}, "lowest_mixture_of_other_formulas": [{"formula": "Y(IO3)3", "space_group": "P2_1/c", "share_of_atoms": 0.722, "formation_energy_eV_per_atom": -1.125, "structure_is_from": "the Materials Project"}, {"formula": "NaIO3", "space_group": "Pnma", "share_of_atoms": 0.278, "formation_energy_eV_per_atom": -1.011, "structure_is_from": "the Materials Project"}], "energy_above_that_mixture_meV_per_atom": -6}, "measured": ["Measured at 293 K: a = 31.235 Å, b = 5.568 Å, c = 12.545 Å and β = 91.12° (Ok and Halasyamani, Inorganic Chemistry, 2005; COD 4331669). The relaxed volume is 2.1% smaller. In the measured cell, the relaxed fractional coordinates put every atom within 0.09 Å of its measured place.", "Measured: volume 15.15 Å³/atom (293 K, diffraction)."], "notes_on_the_results": {"notes": ["Through its 8 O, Na1 shares edges with 2 Na, 3 Y and 3 I, and corners with 2 I. Through its 7 O, Na2 shares edges with 2 Na, 2 Y and 1 I, and corners with 1 Y and 5 I. Through its 8 O, Y1 shares an edge with 1 Na, and corners with 1 Na and 8 I. Through its 8 O, Y2 shares edges with 4 Na, and corners with 8 I. Through its 3 to 4 O, each I shares edges with 0 to 2 Na, and corners with 0 to 3 Na, 1 to 3 Y and 0 to 1 I (I–O–I 132 to 135°).", "The strongest bonds, judged by their lengths, form layers, and the shortest contact between those is I–O at 2.51 Å.", "The formation energy is relative to bcc Na, hcp Y (ferromagnetic in r²SCAN+rVV10, unlike the real metal; the moments lower that metal by about 40 meV per Y atom), solid I₂ and O₂ molecules.", "The relaxed crystal is itself among the listed phases, one from the Materials Project, and the Materials Project or the COD lists a sample in its space group.", "No moments survive from a start with parallel spins.", "The band gap is indirect, from a point near k = (1, 0.33, 0) to Γ. The least direct gap lies at Γ. Here k is in the reciprocal axes of the conventional cell."]}, "run_times": {"relaxation_and_ground_state": ["The learned potential PET-MAD, first guess at the structure, which DFT may not use (72 atoms): 27 s on 4 vCPUs (AMD EPYC).", "Our DFT code, r²SCAN+rVV10 single point, 2 runs (72 atoms, 10 k-points): 13 s and 29 s (spin-polarised) on 16 vCPUs (AMD EPYC).", "Our DFT code, r²SCAN+rVV10 relaxation, 2 runs (72 atoms): 45 s (10 k-points, 9 steps) and 49 s (40 k-points, 2 steps) on 16 vCPUs (AMD EPYC).", "Our DFT code, r²SCAN+rVV10 single point with band energies, 2 runs (72 atoms, 10 k-points): 29 s (bands at 14 k-points) and 3.0 min (bands at 33 k-points) on 16 vCPUs.", "Our DFT code, r²SCAN+rVV10+SOC single point with band energies (72 atoms, 10 k-points, bands at 10 k-points): 2.2 min on 16 vCPUs (AMD EPYC).", "Together these used 2.1 vCPU-hours."]}}